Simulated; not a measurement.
{"formula": "Zr2Fe2Ge2C", "space_group": "C2/m", "property": "magnetocrystalline anisotropy and orbital moments", "method": {"name": "r²SCAN with spin–orbit coupling, in the projected form, by second variation, summed by tetrahedra", "program": "dft", "known_error": "On 20 ferromagnetic metals in our tests, given their measured structures and orders, it had the measured easy direction for 16 and the anisotropy constant within a factor of two for 10, but another order can reverse its sign. r²SCAN has no unique form for spins that can tilt. On 60 random magnets with small cells, in the DFT code but with smearing, older PAW data and coarser k-meshes, the spin–orbit part in its multicollinear form, which we trust less, differed from the projected form's by a median of 21%, and had the other sign for 6. In the projected form, second variation came within 10% of self-consistent runs for 56 of the 58 of those that had both."}, "notes": ["The anisotropy is for 0 K, and includes the dipolar energy. We haven't tested the orbital moments against measurements.", "The remaining notes are on the crystal's structure and ground state.", "r²SCAN puts the magnetic metals Cr, Fe and Co too low in energy beside many of their compounds, so one that has been made can seem unstable, most of all where that element is among its competing phases.", "r²SCAN can give a metal moments that are too large, or that the real one lacks, and can choose the wrong order."], "structure": {"cell": {"a": 10.293, "b": 3.614, "c": 6.643, "beta": 123.4}, "sites": [["Zr", "4i", 0.4388, 0, 0.7195], ["Fe", "4i", 0.2045, 0, 0.0823], ["Ge", "4i", 0.1441, 0, 0.6601], ["C", "2a", 0, 0, 0]], "relaxed_in": "r²SCAN", "starting_structure": "a calculated one, made by putting other elements into a structure from the Materials Project or the Crystallography Open Database and relaxing it with the learned potential PET-OMat"}, "values": {"anisotropy_constant_MJ_per_m3": 0.11, "anisotropy_energy_meV_per_magnetic_atom": 0.036, "easy_axis": "[1 0 0.27]", "hard_axis": "[0.27 0 1]", "direction_is_clear_of_the_k_point_error": true, "orbital_moments_μB": {"spins along [1 0 0.27]": {"Fe": 0.063}, "spins along b": {"Fe": 0.052}}}, "ground_state": {"method": "r²SCAN", "program": "dft", "energy_above_hull_meV_per_atom": 47, "magnetic_order": "antiferromagnetic"}, "notes_on_the_results": {"notes": ["In the calculated order, spins are parallel out to 3.61 Å, and opposed in all of the Fe–Fe pairs at 3.72 Å and in all at 5.19 Å. The real crystal's pattern can be another.", "Spin–orbit coupling is added to the collinear state by second variation. In r²SCAN the spin moments within atomic spheres are Fe ±2.25 μB.", "The easiest direction is [1 0 0.27]. Spins along b cost 0.0358 meV per magnetic atom more, and along [0.27 0 1], the hardest, 0.1531. The barrier between the first two is K = 0.111 MJ/m³, to within about 0.008 from the k-points and how they are summed.", "In meV per magnetic atom, the energy along b less that along [1 0 0.27] is made of +0.087 from spin–orbit coupling in second variation with smearing, +0.002 from removing the smearing and −0.053 from the dipolar fields between the atoms (without a sample's shape). Half the change in each element's spin–orbit energy is Zr −0.048, Fe +0.099, Ge +0.036, C −0.002. That splits what two elements cause together equally between them, and would add up to the first part if second order were exact.", "Orbital moments are means over a site's atoms, projected on orthogonalised (Löwdin) atomic orbitals, in second variation, and positive where parallel to the atom's spin.", "The dipolar part is summed over the spin density of the run without spin–orbit coupling. It leaves out each atom's field on itself, taking an atom to be all the points that lie nearest to it. With touching spheres as the atoms, it would be −0.059 meV per magnetic atom, in place of −0.053.", "In its projected form, r²SCAN sees the spin density only along the direction that is being tested, so a tilt of the spins away from that direction has no exchange field.", "The finest k-mesh has 1,600 points. The directions' energies are summed on it by tetrahedra, which have no smearing but converge more slowly with the k-mesh. The density, the spin and orbital moments and the elements' shares have a Gaussian smearing of 0.1 eV. The PAW data and the cutoff, of 561 eV, are the defaults of the DFT code."]}, "run_times": {"this_property": ["r²SCAN single point (14 atoms, 200 k-points, spin-polarised): 56 s on 8 vCPUs (Intel Xeon).", "NumPy and SciPy, dipolar sum over the spin density: 7 s on 8 vCPUs (Intel Xeon).", "r²SCAN single point with force-theorem magnetic anisotropy, continued from the converged state (14 atoms, 200 k-points, 1,600-point k-mesh for the non-self-consistent bands, spin-polarised): 14 min on 8 vCPUs (Intel Xeon).", "Together these used 1.9 vCPU-hours."]}}